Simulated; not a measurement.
{"step": "Ni(iPr-dad)2* → Ni(CH3CH(CH3)NCHCHNC(CH3)CH3)(iPr-dad)* + H*", "covered_by": "CH3*, 12 in the cell, or 7.3 a nm²", "abbreviations": {"iPr-dad": "1,4-diisopropyl-1,4-diazabutadiene, C8H16N2"}, "face": "NiAl(110)", "about": "Part of a network of reactions for the thermal atomic layer deposition of NiAl on itself. The slab was cut from the crystal at rev-vdW-DF2's lattice (a = 2.881 Å), and is 6.2 Å thick, with its lowest 50% of atoms held and Al and Ni outermost. In rev-vdW-DF2 it had the lowest surface energy of 8 endings of 5 low-index faces that aren't polar, each in its smallest cell, at chemical potentials midway between those of the film's equilibria with its two neighbouring solids. In rev-vdW-DF2's tests of this slab with Cl, CO and an adatom, a finer k-mesh than the energies' moved an energy of adsorption by up to 0.02 eV (1.2%), a wider cell (where the site was the same) by 0.01 eV (1.1%), and more held layers by 0.04 eV (2.9%), where the percentages are of those energies' mean size.", "method": "Plane-wave PAW DFT in our DFT code. rev-vdW-DF2 made the structures and vibrations, from starts that learned potentials proposed, and r²SCAN+rVV10, optB88-vdW and RPBE are single points on those structures. optB88-vdW is close kin to rev-vdW-DF2, so their agreement shows little. RPBE has no dispersion, so it binds large fragments too weakly, to the slab and to each other. A star marks what is adsorbed. Energies are electronic, with no zero-point energy unless they say so. PET-MAD ran with D3 dispersion. The slab is Al56Ni56, with its lowest 56 atoms held, in a cell of 1.64 nm² by 30 Å, with a dipole correction. Its k-mesh is 2×2 shifted for structures and 3×3 for energies, which are extrapolated from a Gaussian smearing of 0.2 eV. Each energy had a search for lower electronic states. rev-vdW-DF2's also tested for a magnet, and the other methods have spin only where it found one. In a bond or a structure the slab's atoms are marked (s) and the layer's (l), and z is from the slab's highest atom under the layer alone. Atoms count as bonded within 1.22 times the sum of their covalent radii plus 0.1 Å, and hollows of different stacking aren't told apart. Wavenumbers are with the slab held still, so by the reduced mass the stretch of a bond to one of its atoms is too low, by up to about half where that atom is much the lighter. The layer is held still too, so the stretch of a heavy atom's bond to one of its light atoms can be several times too low. The layer's copies are spectators, and whatever the equation names is added to them. Every structure has that same count, which stay whole on the slab but are arranged anew, and its energy is taken against the layer alone, as its own search arranged it, which needn't be the lowest way. What is added can squeeze the spectators into the rest of a small cell, which can cost more than on a wide face at this coverage. Only a metal atom that is added, bare or in a complex, may bond to spectators, and not if one of its ligands is their like. Any other bond to one counts as another species, and so as another step. Whether such a layer would form, or last at a process's temperature, isn't tested here. Each reactant and product is at its lowest found, in a cell of its own with the whole layer. But Ni(iPr-dad)2* was sought by landing the free molecule, so a lower form may lie behind a barrier. A path may pass through such a form, and the values still count from the given one.", "the_layer_alone_in_rev-vdW-DF2": {"copies_by_their_bonds": {"C to 1 Al": 7, "C to 1 Al and 2 Ni": 5}}, "search": "The learned potential PET-MAD began 18 scans and 40 guesses with the bonds half made, tried tops in 64 further arrangements of the spectators, and refined the lowest. DFT tried 3 of its lowest paths, and a lower one may exist. Moves between sites, of the spectators too, are taken to be faster than the step.", "known_errors": ["Against 15 barriers of small molecules on Ru, Rh, Ir and NiAl, derived from measurements (three are those of functionals that match molecular beams, one of them RPBE), the mean absolute error was 0.41 eV (46% of the mean size) in rev-vdW-DF2, 0.50 (55%) in r²SCAN+rVV10, 0.35 (39%) in optB88-vdW and 0.16 (18%) in RPBE. On average rev-vdW-DF2 put the 7 from the gas 0.56 eV (77%) too low, the 5 splittings on the surface 0.29 eV (31%) too low and the 3 recombinations 0.28 eV (22%) too high. In rev-vdW-DF2, 29 differences between them of over 0.2 eV (0.87 on average) were 58% off, and 86% had the right sign. So rev-vdW-DF2 missed our pass mark (0.2 eV and 25%, with differences under 50% off and 85% right in sign). RPBE met it. Trends between faces are barely tested. No measured case had a halogen, a precursor or a large ligand, or was on Mo or a silicide.", "In all 26 whole reactions that were checked against tabulated enthalpies (of metal halides, carbonyls and RuO₄), all four methods put the way from the gaseous precursor to the film too far uphill, by a mean 1.6 to 1.9 eV a molecule (47% to 57% of the mean size). Their spread doesn't show this error, and how it's shared among the steps is unknown.", "That check is of clean faces. Among spectators only two values were checked, water's binding among O on Ru and CO's barrier to burning among O on Rh (with 0.44 of a layer, against the measured 0.5), and the mean absolute error was 0.18 eV (20% of the mean size) in rev-vdW-DF2, 0.33 (37%) in r²SCAN+rVV10, 0.18 (21%) in optB88-vdW and 0.27 (30%) in RPBE. These are too few for a pass.", "A lower arrangement may exist. A fragment that is no step's reactant has seldom had such a start.", "Of 161 random states and tops on covered faces, a search twice as long from another seed found one lower by over 0.1 eV for 29 (18%), by 1.12 eV at most, and only a higher one for 25. It found one for 1 of the 2 that had none.", "In 14 random cases with no spin in the narrower cells, VASP's r²SCAN+rVV10 gave the saddles' heights over their two ends within 0.008 eV of this program's on average (1.0% of their mean size), and 0.04 eV at worst."], "outcome": "The top is a saddle that was converged on DFT's forces, with a negative curvature along its mode. DFT relaxations from its two sides gave the structures before and after it. Those could stop at 0.05 eV/Å, so either may be a shelf and no true minimum.", "top_above_the_reactants_eV": {"covered": {"rev-vdW-DF2": 1.25, "r²SCAN+rVV10": 1.01, "optB88-vdW": 1.3, "RPBE": 2.51, "range": "1.50 eV, 99% of their mean size (0.29 eV without RPBE)"}, "clean": {"rev-vdW-DF2": 0.88, "r²SCAN+rVV10": 0.95, "optB88-vdW": 0.98, "RPBE": 0.87}}, "top_above_the_free_molecule_eV": {"covered": {"rev-vdW-DF2": 0.5, "r²SCAN+rVV10": 0.22, "optB88-vdW": 0.24, "RPBE": 3.03, "range": "2.81 eV, 282% of their mean size (0.28 eV without RPBE)", "signs": "agree"}, "clean": {"rev-vdW-DF2": -0.88, "r²SCAN+rVV10": -1.08, "optB88-vdW": -0.97, "RPBE": 1.69}}, "rise_of_the_top_from_the_clean_face_eV": {"rev-vdW-DF2": 1.38, "r²SCAN+rVV10": 1.3, "optB88-vdW": 1.22, "RPBE": 1.34, "range": "0.16 eV, 12% of their mean size (0.16 eV without RPBE)", "signs": "agree"}, "rates": {"about": "By transition-state theory, at kT/h over the highest in free energy of the top and the two sides, with no tunnelling, diffusion or count of equivalent paths. Where two fragments meet, a constant is per site, and is to be multiplied by both coverages. The adsorbate's atoms vibrate harmonically on a rigid slab, with imaginary modes and those under 50 cm⁻¹ raised to that, which understates the entropy of what is loosely bound. They leave out the layer's own vibrations and the entropy of its arrangements. The products apart have no energy here, so no rise to them is counted.", "°C": [200, 300, 400], "forward": {"rev-vdW-DF2_zero_point_change_to_the_top_eV": -0.2, "rev-vdW-DF2_prefactor_over_the_top_at_300_°C_per_s": "6.9e+11", "log10_rate_constant_per_s": {"rev-vdW-DF2": [0.5, 2.6, 4.0], "r²SCAN+rVV10": [3.1, 4.7, 5.8], "optB88-vdW": [0.1, 2.2, 3.7], "RPBE": [-12.9, -8.5, -5.5], "range": [16.0, 13.2, 11.3], "range_without_RPBE": [3.0, 2.5, 2.1]}}, "from_the_gas": {"about": "Of an ideal gas that is trapped at every collision, and then either leaves or takes this step, on 15 sites a nm². It assumes a free way to where the path begins, which may be a ready hole in the layer, so the real chance may be orders of magnitude lower.", "collisions_per_site_and_s_at_10_Pa": [4400.0, 4000.0, 3700.0], "log10_chance_per_collision_if_the_way_in_is_free": {"rev-vdW-DF2": [-10.7, -9.8, -9.2], "r²SCAN+rVV10": [-7.7, -7.4, -7.1], "optB88-vdW": [-8.0, -7.6, -7.3], "RPBE": [-37.7, -32.1, -28.2], "range": [30.0, 24.7, 21.1], "range_without_RPBE": [3.0, 2.4, 2.1]}}}, "in_rev-vdW-DF2": {"apart": {"Ni(iPr-dad)2*": "it lies clear of the slab"}, "along_the_path": {"before": {"eV_against_the_top_on_the_structures_mesh": -0.97, "parting_C6–H7_Å": 1.11, "bonded": "it lies clear of the slab"}, "top": {"eV_against_the_top_on_the_structures_mesh": 0.0, "parting_C6–H7_Å": 1.83, "bonded": "H to 1 Ni"}, "after": {"eV_against_the_top_on_the_structures_mesh": -0.5, "parting_C6–H7_Å": 3.36, "bonded": "H to 1 Al and 1 Ni"}}, "at_the_top": {"bonds_to_the_slab_Å": {"H7–Ni(s)": [1.61]}, "own_bonds_Å": {"C2–C6": 1.5, "C6–C8": 1.5, "Ni1–N12": 1.95, "C6–N12": 1.36, "N12–C13": 1.36, "C13–C15": 1.39, "Ni1–N17": 1.89, "C15–N17": 1.34, "N17–C18": 1.47, "C18–C20": 1.53, "C18–C24": 1.53, "C28–C32": 1.53, "C32–C34": 1.53, "Ni1–N38": 1.88, "C32–N38": 1.47, "N38–C39": 1.33, "C39–C41": 1.4, "Ni1–N43": 1.89, "C41–N43": 1.33, "N43–C44": 1.47, "C44–C46": 1.53, "C44–C50": 1.53}, "bader_charge_e": -0.04, "bader_charges_e": {"Ni1": 0.88, "C2": 0.01, "C6": 0.45, "C8": 0.02, "N12": -1.13, "C13": 0.38, "C15": 0.48, "N17": -1.08, "C18": 0.37, "C20": 0.02, "C24": 0.02, "C28": 0.02, "C32": 0.36, "C34": 0.03, "N38": -1.06, "C39": 0.47, "C41": 0.47, "N43": -1.05, "C44": 0.35, "C46": 0.03, "C50": 0.02}, "work_function_eV": {"the_layer_alone": 4.2, "with_it": 3.45}, "moment_of_the_cell_μB": 0.46, "wavenumbers_cm-1": "401i 34 40 43 49 57 62 65 73 75 85 87 101 108 121 129 140 149 174 177 188 212 229 235 238 244 246 251 259 267 276 284 295 299 314 326 373 384 392 401 406 424 449 477 482 507 509 560 580 588 614 629 657 690 691 709 736 787 823 826 850 852 858 897 901 902 903 920 923 924 930 944 952 965 1018 1032 1061 1072 1086 1099 1110 1111 1127 1134 1139 1150 1155 1157 1192 1221 1240 1248 1265 1295 1301 1308 1324 1330 1335 1337 1341 1342 1343 1358 1360 1362 1370 1384 1404 1412 1425 1425 1428 1430 1431 1432 1434 1436 1441 1446 1447 1450 1452 1454 1457 1462 1481 1501 2826 2877 2914 2930 2936 2937 2943 2944 2945 2945 2960 2965 2983 2997 3001 3004 3008 3011 3013 3013 3016 3016 3019 3021 3025 3027 3041 3068 3082 3091 3127", "to_the_nearest_spectators_Å": ["H14–H(l) 1.99", "H10–H(l) 2.13", "H14–H(l) 2.14"], "structure_Å": "Ni1 0.00 0.00 4.89; C2 -2.01 2.05 3.22; H3 -2.52 2.79 3.86; H4 -2.20 1.04 3.61; H5 -2.50 2.13 2.22; C6 -0.54 2.33 3.10; H7 -0.28 2.02 1.32; C8 -0.19 3.79 2.97; H9 -0.27 4.28 3.96; H10 -0.90 4.29 2.30; H11 0.82 3.97 2.59; N12 0.34 1.48 3.68; C13 1.68 1.65 3.52; H14 2.09 2.47 2.93; C15 2.48 0.67 4.10; H16 3.57 0.71 4.01; N17 1.86 -0.31 4.76; C18 2.63 -1.31 5.52; H19 2.17 -2.29 5.29; C20 2.47 -1.05 7.02; H21 2.94 -0.09 7.28; H22 2.95 -1.84 7.61; H23 1.41 -0.99 7.29; C24 4.11 -1.41 5.14; H25 4.24 -1.57 4.06; H26 4.67 -0.52 5.43; H27 4.55 -2.27 5.66; C28 -2.69 2.64 6.92; H29 -2.67 3.74 7.02; H30 -3.48 2.37 6.21; H31 -2.95 2.23 7.91; C32 -1.32 2.16 6.45; H33 -1.05 2.72 5.54; C34 -0.22 2.42 7.49; H35 -0.17 3.49 7.73; H36 -0.43 1.86 8.41; H37 0.75 2.10 7.10; N38 -1.28 0.74 6.06; C39 -2.02 -0.16 6.70; H40 -2.77 0.11 7.45; C41 -1.72 -1.49 6.37; H42 -2.22 -2.35 6.82; N43 -0.76 -1.63 5.45; C44 -0.38 -2.99 5.01; H45 0.46 -2.85 4.32; C46 -1.53 -3.64 4.23; H47 -1.84 -3.00 3.39; H48 -2.40 -3.82 4.87; H49 -1.20 -4.61 3.83; C50 0.07 -3.88 6.17; H51 0.49 -4.82 5.76; H52 -0.77 -4.15 6.83; H53 0.84 -3.39 6.78; Ni(s) 0.01 2.00 -0.27; H(l) 4.04 2.63 2.56; H(l) -2.77 5.04 1.59; H(l) 2.72 4.00 1.56"}}, "notes": ["Ni(iPr-dad)2* is bound differently on the clean face (Ni to 2 Al and 1 Ni; N to 1 Al (×2); C to 1 Ni), so the two faces' values are of unlike states.", "In RPBE the reactant lies above the free molecule at this structure, so barriers and rates from that state mean little there."], "run_times": ["a search for a fragment's layers with the learned potential PET-MAD (208 atoms): 7,229 s on 16 vCPUs (AMD EPYC).", "anneals by molecular dynamics, and relaxations with a learned potential, and not DFT (160 atoms): 161 s on one shared H100.", "relaxations with a learned potential, and not DFT (160 atoms): 2 s on one shared H100.", "rev-vdW-DF2 relaxation of a slab in our DFT code, 4 runs (160 atoms): 158 to 343 s each on 16 vCPUs (AMD EPYC, Intel Xeon).", "rev-vdW-DF2 single point on a slab in our DFT code, with a search for lower electronic states, 3 runs (160 atoms): 78 to 674 s each on 16 vCPUs (AMD EPYC).", "a search for a fragment's poses with the learned potential PET-MAD (165 atoms): 1,870 s on 16 vCPUs (AMD EPYC).", "a search for a step's saddles with the learned potential PET-MAD, 2 runs (165 to 213 atoms): 3,337 to 4,553 s each on 16 vCPUs (AMD EPYC).", "a search for a fragment's poses among spectators with the learned potential PET-MAD (213 atoms): 1,346 s on 16 vCPUs (Intel Xeon).", "rev-vdW-DF2 search for a saddle and its ends in our DFT code, with the learned potential PET-MAD choosing the steps (213 atoms): 3,585 s on 16 vCPUs (AMD EPYC).", "r²SCAN+rVV10 single point on a slab in our DFT code, with a search for lower electronic states (160 atoms): 412 s on 16 vCPUs (AMD EPYC).", "optB88-vdW single point on a slab in our DFT code, with a search for lower electronic states (160 atoms): 414 s on 16 vCPUs (Intel Xeon).", "RPBE single point on a slab in our DFT code, with a search for lower electronic states (160 atoms): 95 s on 16 vCPUs (AMD EPYC).", "rev-vdW-DF2 single point on a slab in our DFT code, with a search for lower electronic states (213 atoms): 694 s on 32 vCPUs (AMD EPYC).", "r²SCAN+rVV10 single point on a slab in our DFT code, with a search for lower electronic states (213 atoms): 871 s on 32 vCPUs (Intel Xeon).", "optB88-vdW single point on a slab in our DFT code, with a search for lower electronic states (213 atoms): 589 s on 32 vCPUs (Intel Xeon).", "RPBE single point on a slab in our DFT code, with a search for lower electronic states (213 atoms): 295 s on 32 vCPUs (AMD EPYC).", "rev-vdW-DF2 force constants of an adsorbate by finite differences in our DFT code, 9 runs (213 atoms): 1,124 to 3,551 s each on 16 vCPUs (AMD EPYC, Intel Xeon)."]}